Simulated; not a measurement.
{"formula": "BiInTa2O8", "space_group": "P-1", "property": "Seebeck coefficient against doping and temperature", "of": {"carriers": "electrons"}, "method": {"name": "Boltzmann equation at a constant relaxation time, on r²SCAN's bands with spin–orbit coupling", "program": "The DFT code and BoltzTraP2 26.3.1", "known_error": "In our only tests with gaps over 1 eV in r²SCAN, on three oxides and TiCoSb, whose gaps reach 2.2 eV, it fell short of all 14 measured coefficients, typically by a third."}, "notes": ["BoltzTraP2 interpolated the bands from 277 k-points that symmetry leaves distinct, and misses further points near the edges by about 2 meV.", "Each mass is that of one parabolic band with as many electrons and the same conductivity or Seebeck coefficient.", "The values without an axis are for grains of all orientations side by side. In so low a symmetry the axes are the conductivity's principal ones, which are found anew at each doping and temperature.", "While one sign of carrier conducts, the coefficient depends on how the relaxation time changes with energy, and not on its length. The second set of values has scattering in proportion to the density of states, which in doped crystals missed measurements by more, nearly always falling short, and sometimes had the wrong sign.", "The highest power factor is sought among the dopings of 10¹⁷ to 10²¹ per cm³ that give the coefficient the carriers' own sign, and leave the Fermi level within 0.5 eV of the gap.", "Doping only moves the Fermi level in the static crystal's bands, which is crude at 10²¹ per cm³. Phonon drag and polarons are left out, and whether the crystal can be so doped or so heated isn't calculated.", "The remaining notes are on the crystal's structure and ground state.", "With spin–orbit coupling a gap in r²SCAN is usually too narrow, so it needn't be nearer the real one than the gap without."], "structure": {"cell": {"a": 5.368, "b": 7.6, "c": 7.643, "alpha": 100.68, "beta": 91.41, "gamma": 91.85}, "sites": [["Bi", "2i", 0.2477, 0.12, 0.3693], ["In", "2i", 0.2186, 0.1818, 0.8665], ["Ta", "2i", 0.2519, 0.6791, 0.8255], ["Ta", "2i", 0.2788, 0.654, 0.3196], ["O", "2i", 0.0241, 0.8347, 0.3746], ["O", "2i", 0.0694, 0.4429, 0.2918], ["O", "2i", 0.0891, 0.906, 0.8213], ["O", "2i", 0.1317, 0.6782, 0.0596], ["O", "2i", 0.3647, 0.6714, 0.5643], ["O", "2i", 0.4114, 0.4376, 0.8009], ["O", "2i", 0.4313, 0.199, 0.1037], ["O", "2i", 0.4912, 0.8877, 0.3154]], "relaxed_in": "r²SCAN", "starting_structure": "a calculated one from the Alexandria database"}, "values": {"net_doping_per_cm3": [1e+18, 1e+19, 1e+20, 1e+21], "seebeck_coefficient_microvolt_per_K": {"300 K": [-683, -486, -291, -107], "600 K": [-744, -546, -348, -148], "900 K": [-776, -578, -379, -180]}, "seebeck_coefficient_with_scattering_by_density_of_states_microvolt_per_K": {"300 K": [-589, -392, -202, -56], "600 K": [-695, -497, -300, -114], "900 K": [-746, -547, -350, -157]}, "seebeck_coefficient_by_axis_microvolt_per_K": {"best conducting": {"300 K": [-683, -485, -290, -104], "600 K": [-738, -540, -342, -140], "900 K": [-765, -567, -368, -167]}, "second": {"300 K": [-683, -485, -292, -111], "600 K": [-751, -552, -354, -157], "900 K": [-786, -588, -389, -192]}, "third": {"300 K": [-684, -486, -291, -108], "600 K": [-752, -553, -355, -159], "900 K": [-790, -591, -393, -196]}}, "conductivity_over_relaxation_time_1e18_per_ohm_m_s": {"300 K": [0.011, 0.11, 1.1, 8.1], "600 K": [0.0063, 0.063, 0.62, 5.1], "900 K": [0.0043, 0.043, 0.43, 3.7]}, "conductivity_over_relaxation_time_by_axis_1e18_per_ohm_m_s": {"best conducting": {"300 K": [0.018, 0.18, 1.7, 13], "600 K": [0.01, 0.1, 0.98, 8.0], "900 K": [0.0066, 0.066, 0.65, 5.5]}, "second": {"300 K": [0.0093, 0.093, 0.89, 6.9], "600 K": [0.0055, 0.054, 0.54, 4.5], "900 K": [0.0039, 0.039, 0.38, 3.4]}, "third": {"300 K": [0.0059, 0.059, 0.57, 4.3], "600 K": [0.0035, 0.035, 0.34, 2.9], "900 K": [0.0025, 0.025, 0.25, 2.2]}}, "fermi_level_above_the_conduction_band_bottom_eV": {"300 K": [-0.14, -0.08, -0.02, 0.06], "600 K": [-0.35, -0.23, -0.11, 0.02], "900 K": [-0.58, -0.4, -0.22, -0.03]}, "conductivity_mass_in_electron_masses": {"300 K": [2.6, 2.6, 2.7, 3.5], "600 K": [4.5, 4.5, 4.6, 5.5], "900 K": [6.5, 6.5, 6.6, 7.6]}, "seebeck_mass_in_electron_masses": {"300 K": [4.4, 4.4, 4.4, 3.9], "600 K": [3.5, 3.5, 3.5, 3.0], "900 K": [3.0, 3.0, 3.0, 2.7]}, "highest_power_factor_over_relaxation_time_1e10_W_per_m_K2_s": {"300 K": 12, "600 K": 12, "900 K": 12}, "doping_at_that_power_factor_per_cm3": {"300 K": 4e+20, "600 K": 6e+20, "900 K": 8e+20}, "seebeck_coefficient_at_that_power_factor_microvolt_per_K": {"300 K": -180, "600 K": -195, "900 K": -200}, "gap_of_these_bands_eV": 3.47}, "ground_state": {"method": "r²SCAN", "program": "dft", "energy_above_hull_meV_per_atom": 29, "magnetic_order": "none"}, "notes_on_the_results": {"notes": ["The bands have a gap of 3.47 eV, against a gap of 3.61 eV without spin–orbit coupling.", "Within 0.3 eV of their bottom, the conduction bands have minima at a point near k = (0.4, 0.35, 0.15) (2 valleys), at the zone-boundary point k = (0, 0.5, −0.5) (one valley, 0.04 eV higher), at the zone-boundary point k = (0.5, −0.5, 0) (one valley, 0.15 eV higher), at the zone-boundary point k = (0.5, −0.5, 0.5) (one valley, 0.21 eV higher) and further off at other points. Here k is in the reciprocal axes of the conventional cell. Valleys with a barrier of under 15 meV between them count as one.", "The remaining notes are on the crystal's structure and ground state.", "Without spin–orbit coupling, a wide gap in r²SCAN of an oxide of Bi is typically within about 10% of the measured edge of absorption."]}, "run_times": {"this_property": ["r²SCAN+SOC single point with band energies, 3 runs (24 atoms, 36 k-points): from 63 s (bands at 68 k-points) to 2.1 min (bands at 125 k-points) on 16 vCPUs (Intel Xeon), summing to 4.3 min.", "BoltzTraP2, band interpolation and Boltzmann transport (24 atoms, 19 bands, 277 irreducible k-points): 5 s on 4 vCPUs (Intel Xeon).", "BoltzTraP2, band interpolation and search for valleys (24 atoms, 19 bands, 277 irreducible k-points): 2 s on 4 vCPUs (Intel Xeon).", "Together these used 70 vCPU-minutes."]}}